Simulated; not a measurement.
{"formula": "K2PuHfO6", "space_group": "Fm-3m", "property": "orbital make-up of the electronic states", "method": {"name": "r²SCAN+U (U = 1 eV on Pu), with Löwdin's projections of the states", "program": "dft", "known_error": "We haven't tested it with a U on an f shell, and without a U another choice of orbitals often changes a share by 10 to 60% of itself, and typically moves a centre by 0.1 eV, or by 0.3 for an early metal's d and 0.7 for a metal's p."}, "notes": ["The DFT code projects the states on free atoms' orbitals, made orthogonal by Löwdin's method, and our own script averages over energy, so counts and shares are approximate.", "A shell's centre is the mean energy of the middle 80% of its filled states, over all its element's atoms, and its marks are the means around their 10% and 90% points. Its count includes its share of the bonds, so a formally empty shell has one too.", "What a shell has below the lowest energy that is counted, as in the 2s bands of N, O and F, is left out, so its count can be short.", "Energies are from the valence-band top, and states are counted down to −12 eV, or −17 for K 3p. A shell may have gaps between its marks, so its centre is a mean and needn't be a level. Weight in a distant band can pull a mark far out, and the centre too.", "The U lowers the filled states of the shell that it acts on and raises the empty ones, so these figures depend on its size.", "In reality the 5f states of Pu are much changed by spin–orbit coupling and by correlation, which are left out, so their figures are only a rough guide.", "The shares of the highest filled and the lowest empty state are means over any states that are degenerate with them. Those within 0.3 eV can differ, since a flatter band nearby can outweigh that state.", "The rest of the states lies in shells that aren't named, such as most elements' outer s, or in no orbital, as between the atoms. Most metals' empty p shells aren't projected on, so their neighbours' counts and shares take in part of that weight.", "The d shell of Pu is wide enough to take in part of the neighbours' states, so its weight in the filled states can be too high.", "These states are calculated without spin–orbit coupling, which would split Hf 5d.", "The remaining notes are on the crystal's structure and ground state.", "r²SCAN+U can choose the wrong magnetic order, or give one to a crystal that really has none."], "caution": "The crystal's structure or ground state is in some doubt; see the notes after the results.", "values": {"filled_shells": {"K 3p": {"electrons_per_atom": 6.0, "centre_eV": -12.06, "lower_mark_eV": -12.1, "upper_mark_eV": -12.0}, "Pu 6d": {"electrons_per_atom": 1.6, "centre_eV": -3.55, "lower_mark_eV": -4.7, "upper_mark_eV": -2.6}, "Pu 5f": {"electrons_per_atom": 4.7, "centre_eV": -2.36, "lower_mark_eV": -3.6, "upper_mark_eV": -0.8}, "Hf 5d": {"electrons_per_atom": 1.7, "centre_eV": -3.53, "lower_mark_eV": -4.7, "upper_mark_eV": -2.1}, "O 2p": {"electrons_per_atom": 4.7, "centre_eV": -2.59, "lower_mark_eV": -4.3, "upper_mark_eV": -1.1}}, "shares_within_0.3_eV_of_the_valence_band_top_percent": {"O 2p": 52, "Pu 5f": 43, "Hf 5d": 1, "the rest": 3}, "shares_within_0.3_eV_of_the_conduction_band_bottom_percent": {"Pu 5f": 77, "O 2p": 18, "Hf 5d": 2, "the rest": 3}, "shares_of_the_highest_filled_state_percent": {"O 2p": 58, "Pu 5f": 40, "the rest": 2}, "shares_of_the_lowest_empty_state_percent": {"Pu 5f": 80, "O 2p": 14, "Hf 5d": 4, "the rest": 3}}, "structure": {"cell": {"a": 8.301}, "sites": [["K", "8c", 0.25, 0.25, 0.25], ["Pu", "4a", 0, 0, 0], ["Hf", "4b", 0.5, 0.5, 0.5], ["O", "24e", 0.2493, 0, 0]], "relaxed_in": "r²SCAN+U (U = 1 eV on Pu)", "starting_structure": "a calculated one from the Alexandria database"}, "ground_state": {"method": "r²SCAN+U", "program": "dft", "energy_above_hull_meV_per_atom": 33, "magnetic_order": "antiferromagnetic"}, "notes_on_the_results": {"notes": ["The highest energy at which K 3p holds most of the states is −11.94 eV, and the next band begins 1.05 eV above that.", "The remaining notes are on the crystal's structure and ground state.", "The ground state's moments on plutonium are the spins alone, without the orbital moments that spin–orbit coupling brings. The real moments on plutonium, and their order, may be quite different, or they may vanish.", "An order of the f orbitals strains the crystal by up to 0.5%, which is averaged out in the structure that is given.", "The electrons with a U may settle in several states, and this is the lowest that a search found in this cell."]}, "run_times": {"this_property": ["r²SCAN+U single point with density of states (20 atoms, 6×6×6 k-mesh, 11×11×11 k-mesh for the density of states, spin-polarised): 90 s on 16 vCPUs (Intel Xeon)."]}}